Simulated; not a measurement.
{"formula": "Ni3PdCu", "space_group": "C2/m", "property": "Bader charges", "method": {"name": "r²SCAN, with Bader's analysis of the density", "program": "our DFT code", "known_error": "In our tests on over 100 crystals, our DFT code's and VASP's mean charges of an element differed by 0.01 e in the median, and by about 0.3 e at most, in perchlorates, where our DFT code's match a calculation with all the electrons."}, "notes": ["Sites are numbered by element in the order of the structure's list, and are given only where an element's atoms differ by 0.05 e or more.", "A Bader charge is not an oxidation state: in a salt it's usually smaller, and in an alloy it also counts how the atoms share the space.", "Our own script averages the atoms' charges, and gives any maximum of the density on a bond between two like atoms of a non-metal or metalloid to those atoms.", "Electrons between the atoms, as in an electride, count as an atom's unless the density has a maximum there.", "The remaining notes are on the crystal's structure and ground state.", "r²SCAN can give a metal moments that are too large, or that the real one lacks, and can choose the wrong order."], "structure": {"cell": {"a": 13.141, "b": 3.52, "c": 5.152, "beta": 101.3}, "sites": [["Ni", "4i", 0.1028, 0, 0.0506], ["Ni", "4i", 0.295, 0, 0.139], ["Ni", "4i", 0.2993, 0, 0.6626], ["Pd", "4i", 0.1041, 0, 0.5515], ["Cu", "4i", 0.4992, 0, 0.2359]], "relaxed_in": "r²SCAN", "starting_structure": "a calculated one from the Alexandria database"}, "values": {"mean_charges_e": {"Ni": 0.08, "Pd": -0.36, "Cu": 0.12}, "charges_of_unlike_sites_e": {"Ni1": 0.05, "Ni2": 0.07, "Ni3": 0.11}, "mean_basin_volumes_Å3": {"Ni": 10.9, "Pd": 14.9, "Cu": 10.9}}, "ground_state": {"method": "r²SCAN", "program": "our DFT code", "energy_above_hull_meV_per_atom": 81, "magnetic_order": "ferromagnetic"}, "run_times": {"this_property": ["Our DFT code, r²SCAN single point with Bader charges (10 atoms, 768 k-points, spin-polarised): 45 s on 16 vCPUs (AMD EPYC)."]}}